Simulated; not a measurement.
{"formula": "CuFe2Cl6", "space_group": "Cc", "property": "electric field gradients and quadrupole couplings", "method": {"name": "r²SCAN+U+rVV10 (U = 2.5 eV on Fe)", "program": "dft", "known_error": "In our tests on 74 crystals, none a known magnet or with a U, 83 quadrupole couplings lay typically 10% from the measured ones, but small ones can be far off, and in four salts with nearly degenerate d orbitals Fe's Mössbauer splittings were mostly 1.6 to 3 times too large."}, "notes": ["The gradients are for atoms at rest. Vzz is the tensor's principal value of largest size. A coupling is the size of eQVzz/h, for the isotope's tabulated quadrupole moment Q (Stone, IAEA, INDC(NDS)-0833, 2021). A site's number counts its element's sites in the structure's order.", "The gradients are those of the magnetic state, whose order, uneven filling of the orbitals or slight distortion can give a site a gradient or an asymmetry that the structure's symmetry forbids. Where it makes a site's atoms differ, the largest is given. An NQR line leaves out the hyperfine field of that order, which would split it.", "The remaining notes are on the crystal's structure and ground state.", "r²SCAN binds monovalent Cu in halides too weakly against divalent Cu and the metal, by 0.3 to 0.5 eV for each Cu atom in our tests against measurement. So it makes the real CuCl, CuBr and CuI unstable, and halides with less Cu too stable.", "r²SCAN+U+rVV10 can choose the wrong magnetic order, or give one to a crystal that really has none.", "With a U, an order of the d orbitals can distort a crystal far more than it really does."], "caution": "Some of these results are doubtful; see the notes after them.", "values": {"sites": {"Cu": {"Vzz_1e21_V_per_m2": -11.4, "asymmetry": 0.2, "Vzz_axis": "at 73° to its shortest bond (to Cl)", "isotope": "63Cu", "quadrupole_coupling_size_MHz": 60.4, "highest_NQR_line_MHz": 30.4}, "Fe1": {"Vzz_1e21_V_per_m2": 16.3, "asymmetry": 0.48}, "Fe2": {"Vzz_1e21_V_per_m2": 16.3, "asymmetry": 0.6}, "Cl1": {"Vzz_1e21_V_per_m2": 12.2, "asymmetry": 0.72, "isotope": "35Cl", "quadrupole_coupling_size_MHz": 24.1, "highest_NQR_line_MHz": 13.0}, "Cl2": {"Vzz_1e21_V_per_m2": 11.6, "asymmetry": 0.83, "isotope": "35Cl", "quadrupole_coupling_size_MHz": 22.9, "highest_NQR_line_MHz": 12.7}, "Cl3": {"Vzz_1e21_V_per_m2": -8.76, "asymmetry": 0.8, "isotope": "35Cl", "quadrupole_coupling_size_MHz": 17.3, "highest_NQR_line_MHz": 9.53}, "Cl4": {"Vzz_1e21_V_per_m2": -9.47, "asymmetry": 0.85, "isotope": "35Cl", "quadrupole_coupling_size_MHz": 18.7, "highest_NQR_line_MHz": 10.4}, "Cl5": {"Vzz_1e21_V_per_m2": -10.4, "asymmetry": 0.92, "isotope": "35Cl", "quadrupole_coupling_size_MHz": 20.5, "highest_NQR_line_MHz": 11.6}, "Cl6": {"Vzz_1e21_V_per_m2": 11.7, "asymmetry": 0.65, "isotope": "35Cl", "quadrupole_coupling_size_MHz": 23.2, "highest_NQR_line_MHz": 12.4}}}, "structure": {"cell": {"a": 12.822, "b": 11.415, "c": 6.241, "beta": 109.68}, "sites": [["Cu", "4a", 0, 0.166, 0], ["Fe", "4a", 0.1974, 0.4103, 0.0454], ["Fe", "4a", 0.3021, 0.0965, 0.4359], ["Cl", "4a", 0.1136, 0.096, 0.335], ["Cl", "4a", 0.1239, 0.2419, 0.8551], ["Cl", "4a", 0.125, 0.4225, 0.3425], ["Cl", "4a", 0.368, 0.0764, 0.1352], ["Cl", "4a", 0.3706, 0.2615, 0.6417], ["Cl", "4a", 0.3859, 0.4065, 0.1594]], "relaxed_in": "r²SCAN+U+rVV10 (U = 2.5 eV on Fe)", "starting_structure": "a calculated one from the Alexandria database"}, "ground_state": {"method": "r²SCAN+U+rVV10", "program": "dft", "energy_above_hull_meV_per_atom": 100, "magnetic_order": "antiferromagnetic"}, "notes_on_the_results": {"notes": ["By Löwdin's projections, Cu's d orbitals hold 9.50 electrons, and dxy + dx²−y² − (dxz + dyz)/2 − dz² is −0.44, with z along the axis of Vzz. These counts move charge from anions to cations, so they compare only between sites with like neighbours, and to about 0.03 electron. A positive imbalance makes Vzz more positive, but uneven p orbitals, which aren't counted, often outweigh it.", "Where the asymmetry is near 1, Vzz's sign and axis say little.", "The remaining notes are on the crystal's structure and ground state.", "The crystal's relaxation began in space group C2/c with 18 atoms in the primitive cell, and didn't keep that symmetry.", "In rougher runs, whose k-points may differ, another magnetic order lies only 1.0 meV per Cu or Fe atom below the one that is given, and has a gap in r²SCAN+U+rVV10 that is about 0.3 eV narrower.", "The electrons with a U may settle in several states, and this is the lowest that a search found in this cell.", "The crystal has moments on Cu, which has no U, and in our tests on such compounds the gap in r²SCAN+U+rVV10 was typically a third of HSE06's."]}, "run_times": {"this_property": ["r²SCAN+U+rVV10 single point with electric field gradients (18 atoms, 96 k-points, spin-polarised): 3.6 min on 16 vCPUs (Intel Xeon).", "r²SCAN+U+rVV10 single point (18 atoms, 96 k-points, spin-polarised): 5.3 min on 16 vCPUs (Intel Xeon).", "Together these used 2.4 vCPU-hours."]}}